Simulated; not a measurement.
{"formula": "WS2", "space_group": "P6_3/mmc", "property": "point defect", "of": {"defect": "La on W's site"}, "method": {"name": "HSE06 supercell at one k-point, with the atoms relaxed from where r²SCAN+rVV10 left them after a search in PBEsol, and corrected for its size, with r²SCAN+rVV10's changes of energy in a larger supercell of 114 atoms", "program": "VASP 6.6.1, with our DFT code for the band gap and the permittivities, our DFT code for the step to the valence-band top and the gap's change on relaxing, and pydefect 0.10.1 for the correction", "known_error": "This sort of defect wasn't checked systematically, but donors' levels deeper than 0.1 eV were 0.3 eV from measured ones on average, and anion vacancies' 0.5 eV; those tests had no larger supercell and no relaxation in the hybrid. This method failed a later check on impurities of many sorts, though it would have passed without the cases in Ge. It missed 11 of 52 measured levels, and we allowed at most a fifth. With each missed one put at a band edge, it was off by 17% of the gap on average, and a guess of mid-gap by 24%. That leaves out 54 more, which it hadn't settled or hadn't been run for. Of the 33 in hosts other than Ge it missed 2, and was off by 9%, against that guess's 24%. Any check of this hybrid's levels against measurement, here or in the notes, used r²SCAN's step from the supercell's highest filled level to the valence-band top. None was repeated with the hybrid's own step, which is used here. That step is calculated in our DFT code, and is taken to be the same in VASP."}, "notes": ["Charges from +1 to −2 were calculated, in a supercell of 54 atoms whose images lie 9.5 Å apart. There, at one mean-value k-point, away from Γ, VASP relaxed 16 defect structures with PBEsol, and then, with r²SCAN+rVV10, the best at each charge that the defect held. A relaxation stops, often at its first step in the second functional, once it is predicted to gain under 4 meV more in the first or 8 meV in the second, and that gain is counted. One that runs out of steps may have up to 50 meV left. The size correction (after Kumagai and Oba) uses a static permittivity of 5.4 to 13.3 by axis.", "Where La has a partly filled d or f shell, its levels are less sure, since its starting structures and spins come from semilocal functionals, and a hybrid too can misplace such a shell.", "The remaining notes are on the crystal's structure and ground state.", "The gap in r²SCAN+rVV10 is typically 20 to 30% too narrow, by our tests."], "caution": "Some of these results are doubtful; see the notes after them.", "values": {"host_band_gap_eV": 1.55, "stable_charges": [0, -1, -2], "further_charges_may_be_stable": true, "transition_levels": [{"charges": "0/-1", "above_valence_band_eV": 0.35, "below_conduction_band_eV": 1.19}, {"charges": "-1/-2", "above_valence_band_eV": 0.75, "below_conduction_band_eV": 0.8}], "capture_of_a_carrier": {"charge_before": 0, "captures": "electron", "zero_phonon_line_eV": 1.19, "relaxation_energy_eV": 0.02, "mean_phonon_energy_meV": null, "huang_rhys_factor": null, "classical_barrier_to_nonradiative_capture_eV": null, "emission_peak_if_radiative_eV": 1.17, "emission_width_at_300_K_eV": 0.08}}, "structure": {"cell": {"a": 3.17, "c": 12.492}, "sites": [["W", "2c", "1/3", "2/3", 0.25], ["S", "4f", "1/3", "2/3", 0.6249]], "relaxed_in": "r²SCAN+rVV10", "starting_structure": "a measured one from the Crystallography Open Database"}, "ground_state": {"method": "r²SCAN+rVV10", "program": "our DFT code", "energy_above_hull_meV_per_atom": 0, "magnetic_order": "none"}, "notes_on_the_results": {"notes": ["VASP then relaxed the perfect cell and four of the defect's structures in HSE06, on the same lattice but without dispersion forces. The perfect cell's atoms moved by up to 0.02 Å, which gained 0.13 eV, and the defect's structures were given the same moves beforehand. The valence-band top is the perfect cell's highest level, moved by HSE06's own step from its k-point to the true top. The gap of 1.55 eV is HSE06's by our DFT code on r²SCAN's structure, less the 0.03 eV by which relaxing narrowed it in the crystal's own cell. These values leave out spin–orbit coupling, which narrows the ground state's gap by 0.05 eV. The step from the perfect cell's highest filled level to the valence-band top is 0.39 eV, by two HSE06 runs in our DFT code: the relaxed perfect supercell at its one k-point, and the crystal's own cell on a k-mesh, with its atoms given that part of the supercell's moves which keeps the crystal's symmetry. Having only one k-point shifts that level, usually downwards through the exact exchange, and counting the step from it cancels that error.", "With r²SCAN+rVV10, VASP also relaxed the states that are stable or nearly so in a larger supercell, of 114 atoms whose images lie 13.8 Å apart, and corrected them likewise. That changed their energies by −0.66 eV at 0, −0.51 eV at −1 and −0.69 eV at −2. HSE06 wasn't run in that cell, and its energies at those charges are given the same changes. A still larger cell might move a level by up to as much again, either way.", "Not every state passed its checks in the larger supercell: at a charge of +1, a carrier that was held in the first cell didn't stay localised there. So that cell gives no settled energy at a charge of +1. Any figure for that charge is only rough, and takes its change from the nearest states that passed, as −0.66 eV at +1.", "As the Fermi level rises through the gap, the defect's charge goes from 0 to −1, then −2. (0/−1) lies 0.35 eV above the valence-band top and 1.19 eV below the conduction-band bottom. (−1/−2) lies 0.75 eV above the valence-band top and 0.80 eV below the conduction-band bottom. It isn't known whether the defect can turn positive.", "At a charge of −1, with two unpaired electrons and 81% of the atoms' spin on six W, it has 6 S at 2.68 Å, where W had 6 S at 2.40 Å. At a charge of −2, with one unpaired electron and 76% of the atoms' spin on four W, it has 6 S at 2.67 Å and 5 W at 3.25 Å, where W had 6 S at 2.40 Å and 5 W at 3.17 Å. At a charge of 0, with one unpaired electron and 88% of the atoms' spin on six W, it has 6 S at 2.67 Å, where W had 6 S at 2.40 Å.", "The defect's own relaxation in HSE06 gained 0.02 eV at +1, 0.01 eV at 0, 0.01 eV at −1 and 0.01 eV at −2.", "At a charge of 0 the defect can capture an electron from the conduction-band bottom, which frees 1.19 eV. The atoms then move, by 0.6 amu^½ Å in mass-weighted distance, and give 0.02 eV to phonons, so the emission peaks at 1.17 eV. They relax too little within the cell for the phonons' energy to be told from noise, but by a classical estimate the band is 0.08 eV wide at half its height at 300 K. As it came, that energy is 33 meV, for a Huang–Rhys factor of 0.8, which is only for information. The two states' parabolas cross 13.7 eV up, which is the classical barrier to capture without light. Any error in HSE06's gap passes into these energies. With so little relaxation the barrier can't be told from noise either. In our one test, HSE06 put the emission of C in GaN 0.6 eV too low.", "No charge more negative than −2 was calculated, though it may reach one, so a level may be missing. This La has three valence electrons fewer than the W that it replaces, so the defect could take electrons as far as a charge of −3, and may well have further acceptor levels. Each charge's spin was chosen at a k-point that splits degenerate levels, and in PBEsol unless another came close there, so a higher one may be the true one. At a charge of 0, −1 and −2 the larger supercell changed the energy by far more than is usual, so the two cells may have relaxed to different structures, and the energies and levels there are less sure. Only the nearest neighbours are listed, so longer bonds may be left out.", "In r²SCAN another spin lay about as low at a charge of 0 and −1. The hybrid may not have been run with that spin, so such a charge may be more stable than it seems here."]}, "run_times": {"this_property": ["Our DFT code, r²SCAN single point, 2 runs (6 atoms): 5 s (98 k-points) and 5 s (432 k-points) on 4 vCPUs (AMD EPYC).", "Our DFT code, r²SCAN single point with band energies, 4 runs (6 atoms): from 4 s (98 k-points, bands at 7 k-points) to 5 s (98 k-points, bands at 21 k-points) on 4 vCPUs (AMD EPYC), summing to 18 s.", "Our DFT code, HSE06 single point with band energies (6 atoms, 243 k-points, bands at 4 k-points): 33 s on 16 vCPUs (AMD EPYC).", "Our DFT code, r²SCAN DFPT Γ-point phonons, permittivity and Born charges with their ground state (6 atoms, 243 k-points, further k-points of its own for the field's response): 18 s on 16 vCPUs (AMD EPYC).", "pydefect, finite-size charge corrections, 23 runs: 2 to 4 s each on 4 vCPUs (AMD EPYC), summing to 70 s.", "Our DFT code, HSE06 single point of the perfect supercell for the step to the valence-band top (54 atoms, 1 k-point): 24 s on 16 vCPUs (Intel Xeon).", "Our DFT code, HSE06 single point with band edges, on the relaxed atoms, for the step to the valence-band top (6 atoms, 162 k-points): 11 s on 16 vCPUs (Intel Xeon).", "Our DFT code, HSE06 single point with band edges for the step to the valence-band top (6 atoms, 162 k-points): 6 s on 16 vCPUs (Intel Xeon).", "Its runs, timed or not, include those on the perfect crystal, and the semilocal search for the defect's structures."]}}